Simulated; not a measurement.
{"formula": "SbSI", "space_group": "Pnma", "property": "formation and cohesive energy", "units": {"formation energy": "eV per atom", "cohesive energy": "eV per atom"}, "notes": ["The measured volume is a single paper's, mostly at room temperature, and other papers' can differ from it by 1 or 2%.", "These energies are for 0 K, without zero-point motion, and without spin–orbit coupling unless their method names it.", "The starting structure is a measured one from the Crystallography Open Database, with 12 atoms in the primitive cell.", "A method without structure_from relaxed the crystal itself. Its time sums all of its runs on this crystal, with any search of magnetic orders. A method with structure_from starts from that ground state, whose runs its time leaves out, and so does one with relaxed_again_from, which then relaxes the crystal by its own method. Runs on elements and free atoms, which many crystals share, are mostly left out too. Machines differ, so like runs' times can differ severalfold. K-points are counted before symmetry."], "calculated": {"the local density approximation": [{"method": "LDA", "program": "our DFT code", "notes": ["Its PAW files were made for PBE, and in tests two programs' LDA formation energies typically differed by 0.01 eV per atom, and by 0.02 in oxides."], "values": {"formation energy": -0.349}, "volume_above_measured_percent": -6.5, "vCPU_hours": 0.35, "longest_run": "Our DFT code, LDA relaxation (12 atoms, 36 k-points, 14 steps): 2.2 min on 4 vCPUs (AMD EPYC)"}], "GGAs": [{"method": "BLYP", "program": "our DFT code", "caution": "Some of these results are doubtful; see the notes after them.", "values": {"formation energy": -0.3}, "volume_above_measured_percent": 91.2, "vCPU_hours": 0.66, "longest_run": "Our DFT code, BLYP relaxation, unconverged (12 atoms, 36 k-points, 30 steps): 6.4 min on 4 vCPUs (Intel Xeon)", "notes_on_the_results": {"notes": ["Its relaxation moved far from the starting structure, so its bonding may differ from the real crystal's.", "Its layers, chains or molecules are all but unbound in this functional, so its volume probably depends on where the relaxation stopped."]}}, {"method": "PBE", "program": "VASP 6.6.1", "values": {"formation energy": -0.315}, "volume_above_measured_percent": 16.5}, {"method": "PBE", "program": "our DFT code", "values": {"formation energy": -0.323}, "volume_above_measured_percent": 15.3, "vCPU_hours": 0.27, "longest_run": "Our DFT code, PBE relaxation (12 atoms, 36 k-points, 15 steps): 98 s on 4 vCPUs (Intel Xeon)"}, {"method": "PBEsol", "program": "our DFT code", "values": {"formation energy": -0.342}, "volume_above_measured_percent": -1.8, "vCPU_hours": 0.38, "longest_run": "Our DFT code, PBEsol relaxation (12 atoms, 36 k-points, 12 steps): 2.9 min on 4 vCPUs (Intel Xeon)"}, {"method": "PBEsol", "program": "VASP 6.6.1", "values": {"formation energy": -0.334}, "volume_above_measured_percent": -1.7}, {"method": "revPBE", "program": "our DFT code", "caution": "Some of these results are doubtful; see the notes after them.", "values": {"formation energy": -0.308}, "volume_above_measured_percent": 77.2, "vCPU_hours": 0.77, "longest_run": "Our DFT code, revPBE relaxation, unconverged (12 atoms, 36 k-points, 30 steps): 7.0 min on 4 vCPUs (AMD EPYC)", "notes_on_the_results": {"notes": ["Its relaxation moved far from the starting structure, so its bonding may differ from the real crystal's.", "Its layers, chains or molecules are all but unbound in this functional, so its volume probably depends on where the relaxation stopped."]}}, {"method": "RPBE", "program": "our DFT code", "caution": "Some of these results are doubtful; see the notes after them.", "values": {"formation energy": -0.315}, "volume_above_measured_percent": 64.8, "vCPU_hours": 0.64, "longest_run": "Our DFT code, RPBE relaxation, unconverged (12 atoms, 36 k-points, 30 steps): 6.2 min on 4 vCPUs (AMD EPYC)", "notes_on_the_results": {"notes": ["Its relaxation moved far from the starting structure, so its bonding may differ from the real crystal's.", "Its layers, chains or molecules are all but unbound in this functional, so its volume probably depends on where the relaxation stopped."]}}], "GGAs with dispersion forces": [{"method": "BEEF-vdW", "program": "VASP 6.6.1", "values": {"formation energy": -0.334}, "volume_above_measured_percent": 17.5}, {"method": "optB86b-vdW", "program": "VASP 6.6.1", "values": {"formation energy": -0.356}, "volume_above_measured_percent": 0.9}, {"method": "optB88-vdW", "program": "VASP 6.6.1", "values": {"formation energy": -0.36}, "volume_above_measured_percent": 4.3}, {"method": "PBE+D3", "program": "our DFT code", "values": {"formation energy": -0.356}, "volume_above_measured_percent": -2.0, "vCPU_hours": 0.29, "longest_run": "Our DFT code, PBE+D3 relaxation (12 atoms, 36 k-points, 13 steps): 76 s on 4 vCPUs (Intel Xeon)"}, {"method": "rev-vdW-DF2", "program": "VASP 6.6.1", "values": {"formation energy": -0.354}, "volume_above_measured_percent": 1.4}, {"method": "revPBE+D3", "program": "our DFT code", "values": {"formation energy": -0.377}, "volume_above_measured_percent": -5.8, "vCPU_hours": 0.34, "longest_run": "Our DFT code, revPBE+D3 relaxation (12 atoms, 36 k-points, 13 steps): 2.1 min on 4 vCPUs (AMD EPYC)"}, {"method": "rVV10", "program": "VASP 6.6.1", "values": {"formation energy": -0.348}, "volume_above_measured_percent": 5.4}, {"method": "vdW-DF-cx", "program": "VASP 6.6.1", "values": {"formation energy": -0.356}, "volume_above_measured_percent": -2.2}, {"method": "vdW-DF2", "program": "VASP 6.6.1", "values": {"formation energy": -0.349}, "volume_above_measured_percent": 19.1}, {"method": "vdW-DF3-opt2", "program": "VASP 6.6.1", "values": {"formation energy": -0.357}, "volume_above_measured_percent": 0.0}], "meta-GGAs": [{"method": "LAK", "program": "VASP 6.6.1", "values": {"formation energy": -0.327}, "volume_above_measured_percent": 14.0}, {"method": "OFR2", "program": "VASP 6.6.1", "notes": ["In our tests this functional took one or more elements, which it isn't run on, to energies that seem too low by over 0.1 eV per atom. A compound could do the same."], "values": {"formation energy": -0.343}, "volume_above_measured_percent": 1.2}, {"method": "revTPSS", "program": "VASP 6.6.1", "notes": ["In our tests this functional took one or more elements, which it isn't run on, to energies that seem too low by over 0.1 eV per atom. A compound could do the same."], "values": {"formation energy": -0.351}, "volume_above_measured_percent": 2.6}, {"method": "r²SCAN", "program": "our DFT code", "values": {"formation energy": -0.368, "cohesive energy": 2.62}, "volume_above_measured_percent": 8.1, "vCPU_hours": 0.44, "longest_run": "Our DFT code, r²SCAN relaxation (12 atoms, 36 k-points, 8 steps): 3.0 min on 4 vCPUs (Intel Xeon)"}, {"method": "r²SCAN", "program": "VASP 6.6.1", "values": {"formation energy": -0.368, "cohesive energy": 2.6}, "volume_above_measured_percent": 8.6}, {"method": "r²SCAN", "program": "ABINIT 10.8.3", "values": {"formation energy": -0.372}, "volume_above_measured_percent": 8.4}, {"method": "r²SCAN+D3", "program": "our DFT code", "values": {"formation energy": -0.375}, "volume_above_measured_percent": 2.5, "vCPU_hours": 0.81, "longest_run": "Our DFT code, r²SCAN+D3 relaxation (12 atoms, 120 k-points, 4 steps): 1.7 min on 16 vCPUs (Intel Xeon)"}, {"method": "r²SCAN+D4", "program": "our DFT code", "values": {"formation energy": -0.373}, "volume_above_measured_percent": 3.7, "vCPU_hours": 0.58, "longest_run": "Our DFT code, r²SCAN+D4 relaxation (12 atoms, 36 k-points, 11 steps): 2.5 min on 4 vCPUs (Intel Xeon)"}, {"method": "r²SCAN+rVV10", "program": "our DFT code", "values": {"formation energy": -0.379, "cohesive energy": 2.82}, "volume_above_measured_percent": 2.0, "vCPU_hours": 0.72, "longest_run": "Our DFT code, r²SCAN+rVV10 single point (12 atoms, 36 k-points, spin-polarised): 73 s on 4 vCPUs (Intel Xeon)"}, {"method": "r²SCAN-L", "program": "VASP 6.6.1", "notes": ["In our tests this functional took one or more elements, which it isn't run on, to energies that seem too low by over 0.1 eV per atom. A compound could do the same."], "values": {"formation energy": -0.361}, "volume_above_measured_percent": 8.1}, {"method": "SCAN", "program": "VASP 6.6.1", "values": {"formation energy": -0.307}, "volume_above_measured_percent": 6.1}, {"method": "r²SCAN+rVV10, corrected for spin–orbit coupling", "program": "our DFT code", "structure_from": "r²SCAN+rVV10", "spin_orbit_shift_from": {"formation energy": "r²SCAN+rVV10+SOC in our DFT code"}, "values": {"formation energy": -0.366}, "vCPU_hours": 2.4, "longest_run": "Our DFT code, r²SCAN+rVV10+SOC single point with band energies (12 atoms, 16 k-points, with a search for the band edges over many further k-points): 8.6 min on 16 vCPUs (AMD EPYC)"}, {"method": "r²SCAN, corrected for spin–orbit coupling", "program": "our DFT code", "structure_from": "r²SCAN", "spin_orbit_shift_from": {"formation energy": "r²SCAN+SOC in our DFT code"}, "values": {"formation energy": -0.355}, "vCPU_hours": 2.9, "longest_run": "Our DFT code, r²SCAN+SOC single point with band energies (12 atoms, 16 k-points, with a search for the band edges over many further k-points): 9.2 min on 16 vCPUs (AMD EPYC)"}], "hybrid functionals": [{"method": "HSE06", "program": "our DFT code", "values": {"formation energy": -0.333}, "volume_above_measured_percent": 11.8, "vCPU_hours": 2.8, "longest_run": "Our DFT code, HSE06 relaxation (12 atoms, 20 k-points, 8 steps): 6.0 min on 16 vCPUs (AMD EPYC)"}, {"method": "HSE06", "program": "VASP 6.6.1", "values": {"formation energy": -0.325}, "volume_above_measured_percent": 9.2}, {"method": "HSE06+D3", "program": "our DFT code", "values": {"formation energy": -0.363}, "volume_above_measured_percent": -5.8, "vCPU_hours": 2.3, "longest_run": "Our DFT code, HSE06+D3 relaxation (12 atoms, 20 k-points, 8 steps): 4.7 min on 16 vCPUs (Intel Xeon)"}, {"method": "HSEsol", "program": "our DFT code", "values": {"formation energy": -0.35}, "volume_above_measured_percent": -0.2, "vCPU_hours": 4.4, "longest_run": "Our DFT code, HSEsol relaxation (12 atoms, 20 k-points, 9 steps): 13 min on 16 vCPUs (AMD EPYC)"}, {"method": "PBE0", "program": "our DFT code", "values": {"formation energy": -0.338}, "volume_above_measured_percent": 11.0, "vCPU_hours": 4.0, "longest_run": "Our DFT code, PBE0 relaxation (12 atoms, 20 k-points, 9 steps): 10 min on 16 vCPUs (Intel Xeon)"}, {"method": "r²SCAN0", "program": "our DFT code", "values": {"formation energy": -0.36}, "volume_above_measured_percent": 7.0, "vCPU_hours": 3.0, "longest_run": "Our DFT code, r²SCAN0 relaxation (12 atoms, 20 k-points, 8 steps): 5.8 min on 16 vCPUs (AMD EPYC)"}, {"method": "r²SCANh", "program": "our DFT code", "values": {"formation energy": -0.365}, "volume_above_measured_percent": 7.9, "vCPU_hours": 2.3, "longest_run": "Our DFT code, r²SCANh relaxation (12 atoms, 20 k-points, 6 steps): 3.9 min on 16 vCPUs (AMD EPYC)"}, {"method": "HSE06, corrected for spin–orbit coupling", "program": "our DFT code", "structure_from": "HSE06", "spin_orbit_shift_from": {"formation energy": "r²SCAN+SOC in our DFT code"}, "values": {"formation energy": -0.319}, "vCPU_hours": 8.5, "longest_run": "Our DFT code, r²SCAN+SOC single point with band energies (12 atoms, 16 k-points, with a search for the band edges over many further k-points): 17 min on 16 vCPUs (AMD EPYC)"}]}, "without_a_value": [{"methods": ["B3LYP in our DFT code"], "why": "It ran, and gave no value of this that we count. Its report says: Elemental Sb couldn't be calculated in B3LYP, so there is no formation energy."}, {"methods": ["AM05 in VASP"], "why": "It ran, and gave no value of this that we count. Its report says: Elemental S couldn't be calculated in AM05, so there is no formation energy."}]}